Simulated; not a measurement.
{"formula": "LuVO4", "space_group": "I4_1/amd", "property": "the optical frequencies, with the atoms that move in each", "method": {"name": "lattice dynamics at Γ, starting from the crystal as relaxed in optB88-vdW", "program": "VASP 6.6.1", "run_in": "optB88-vdW", "as_run": ["VASP calculated the vibrations at Γ from displacements in optB88-vdW, for the relaxed crystal."], "in_general": "The harmonic frequencies at the zone centre of the primitive cell are calculated in the ground state's own method and magnetic order, for a metal or an insulator. They leave out the longitudinal shift, anharmonicity and the rest of the zone, so they can't show that a crystal is stable. Against 15 or more crystals' measurements, r²SCAN's and HSE06's highest frequency was typically 2 or 3% off, more if soft. Our DFT code gives the force constants, or VASP the forces on displaced atoms, from which our own scripts take them. The scripts impose the crystal's symmetry and the acoustic sum rule, and find the modes."}, "notes": ["VASP calculated the vibrations at Γ from displacements in optB88-vdW, for the relaxed crystal."], "structure": {"origin_choice": 2, "cell": {"a": 7.056, "c": 6.252}, "sites": [["Lu", "4a", 0, 0.75, 0.125], ["V", "4b", 0, 0.25, 0.375], ["O", "16h", 0, 0.0626, 0.1996]], "relaxed_in": "optB88-vdW", "starting_structure": "a measured one from the Crystallography Open Database"}, "values": {"lowest_optical_vibration_at_Γ_in_cm⁻¹": 88, "highest_vibration_at_Γ_without_the_longitudinal_shift_in_cm⁻¹": 890}, "notes_on_the_results": {"notes": ["Optical vibrations at Γ in cm⁻¹, each with the element that has the largest share of its kinetic energy: 88 (100% O), 104 (×2, 85% Lu), 111 (97% Lu), 153 (×2, 86% O), 178 (×2, 37% O), 179 (100% O), 183 (50% O), 235 (×2, 93% O), 248 (×2, 49% O), 257 (100% O), 262 (51% O), 306 (×2, 79% O), 345 (100% O), 368 (100% O), 383 (×2, 87% O), 436 (64% O), 440 (100% O), 478 (79% O), 780 (×2, 69% O), 810 (64% O), 823 (70% O), 835 (×2, 72% O), 875 (100% O), 890 (100% O). In a polar crystal these are the transverse frequencies.", "Each element's frequency in cm⁻¹, if one of its atoms moved in every primitive cell, all in step, with the other atoms held, as a root mean square over sites and directions: Lu 130, V 501 and O 493. The root mean square of all the frequencies at Γ, with the three acoustic ones as zero, is 455 cm⁻¹."]}, "run_times": {"this_calculation": ["VASP, optB88-vdW forces in one displaced cell for Γ phonons, 8 runs (12 atoms, 5×5×5 k-mesh): 3.0 to 4.4 min each on 16 vCPUs, summing to 27 min."]}}